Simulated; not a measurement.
{"formula": "Sr2SmNbO6", "space_group": "P2_1/c", "property": "lattice thermal conductivity", "of": {"temperature_K": 600}, "method": {"name": "the phonons' Boltzmann equation with three-phonon, four-phonon and isotope scattering, and wave-like tunnelling between branches, on forces from r²SCAN", "program": "Our DFT code, phono3py 4.13 and FourPhonon 1.3, with our own scripts for the force constants", "known_error": "In our tests near 300 K, some in PBEsol, crystals that were too anharmonic for this method or had imaginary modes came out at 0.3 to 4 times the measured value."}, "notes": ["The crystal is taken as perfectly ordered, and any mixing of its elements on one kind of site, as in a solid solution, would usually lower the conductivity, and greatly if their masses differ widely.", "Wavevectors q are in the reciprocal axes of the conventional cell.", "Our tests of these vibrations against measurement had no crystal with a partly filled 4f shell in the core.", "The remaining notes are on the crystal's structure and ground state.", "Sm is calculated as trivalent, with its 4f electrons held in the core, so their moment and levels are left out. Its PAW file is pslibrary's, regenerated with an added f projector that was set by agreement with VASP.", "Sm's empty 4f level may really lie below the conduction band, and narrow the gap.", "The gap in r²SCAN is usually too narrow, unless a real 4f level lies inside it."], "caution": "Some of these results are doubtful; see the notes after them.", "structure": {"cell": {"a": 5.845, "b": 5.969, "c": 10.15, "beta": 124.89}, "sites": [["Sr", "4e", 0.2599, 0.0428, 0.7491], ["Sm", "2a", 0, 0, 0], ["Nb", "2d", 0.5, 0, 0.5], ["O", "4e", 0.1789, 0.0313, 0.2695], ["O", "4e", 0.2712, 0.6898, 0.0454], ["O", "4e", 0.3653, 0.2258, 0.0515]], "relaxed_in": "r²SCAN", "starting_structure": "a calculated one from the Materials Project"}, "values": {"conductivity_W_per_m_K": null}, "ground_state": {"method": "r²SCAN", "program": "our DFT code", "energy_above_hull_meV_per_atom": 0, "magnetic_order_without_4f_moments": "none"}, "notes_on_the_results": {"notes": ["The conductivity isn't settled, since at 600 K the calculated widths of its phonons are on average 9.4% of their frequencies, and we trust this perturbation theory only up to 8%. The fitted force constants give no imaginary phonon.", "The solution itself came to 1.44 W/(m K), as a mean over directions. That and the figures below may be far off, and count as no values. In our tests, crystals that were too anharmonic mostly came out at 0.4 to 0.9 times their measured conductivities, but CuI at 4 times. The force constants were fitted to the forces in 70 randomly displaced supercells, with Born charges found by perturbation theory in our DFT code with r²SCAN.", "By direction, the solution came to 1.43 W/(m K) along a, 1.43 along b and 1.38 along c, and its principal values are 1.37, 1.43 and 1.53. The lowest lies 17° from c.", "The heat capacity is 2.70 MJ/(m³ K). In displacements as large as classical thermal motion's, the cubic forces are 22% of the harmonic ones. The strongest bonds set that figure, which says little of a loosely held atom. Over all the modes, most of which carry little heat, the phonons' widths are on average 9.4% of their frequencies. Four-phonon collisions make 23% of the scattering of those that carry the heat.", "Half of the heat is carried by phonons below 60 cm⁻¹, and nine tenths below 248, in a spectrum that reaches 767 and whose widest gap runs from 707 to 748. Half is carried by free paths of over 7.0 nm, in modes that hold 0.49% of the heat capacity. Half is carried by phonons that are faster than 2.7 km/s, and half by those that live longer than 2.4 ps. These medians follow whichever modes still carry the heat, so more scattering can raise them.", "By frequency, in steps of 50 cm⁻¹ from zero, the shares of the heat are 41, 28, 14, 5, 2, 1, 2 and 2%, with 5% above 400. By branch, counted from the lowest at each wavevector, the first 6 carry 21, 18, 24, 2, 2 and 1%, and the other 54 together 33%.", "These are the 8 modes with the largest shares of the heat on this mesh of 315 wavevectors, each with its number of equivalent wavevectors, its frequency, speed and lifetime, and their joint share: branch 3 at q = (1/9, 0, 0), ×2, 46 cm⁻¹, 5.6 km/s, 5.6 ps, 3.7%; branch 3 at q = (0, 0, 1/5), ×2, 51 cm⁻¹, 6.1 km/s, 4.7 ps, 3.7%; branch 3 at q = (1/9, 0, −1/5), ×2, 45 cm⁻¹, 5.9 km/s, 5.0 ps, 3.4%; branch 3 at q = (0, 1/7, 0), ×2, 49 cm⁻¹, 5.8 km/s, 4.2 ps, 3.3%; branch 3 at q = (0, 1/7, 1/5), ×4, 69 cm⁻¹, 5.7 km/s, 2.7 ps, 3.3%; branch 3 at q = (1/9, 1/7, −1/5), ×4, 66 cm⁻¹, 5.5 km/s, 2.5 ps, 2.8%; branch 1 at q = (0, 1/7, 0), ×2, 27 cm⁻¹, 3.2 km/s, 11 ps, 2.7%; branch 2 at q = (0, 1/7, 0), ×2, 30 cm⁻¹, 3.5 km/s, 7.8 ps, 2.3%. The modes nearest Γ also stand for the longer waves that the mesh misses, so their shares, and those of the lowest frequencies, depend on the mesh. The four-phonon rates are sampled at random, so the lifetime and share of a mode that is scattered mostly that way can be far off.", "It would be 18% higher without four-phonon scattering, the same with one isotope of each element, and the same by relaxation times, which treat every collision as resisting the flow. Tunnelling between modes gives 46% of it, or 0.67 W/(m K), which is left out of the shares of the heat above. Our own correction for the longest sound waves, which phono3py's mesh samples poorly, gives 10% of the conductivity. In grains of 100 nm, whose walls scatter every phonon, it is 1.35 W/(m K), or 94% as much. That includes 0.67 W/(m K) of tunnelling, which was calculated again with the walls' scattering added to the modes' widths. Of the heat in those grains, tunnelling aside, half is carried below 66 cm⁻¹ and nine tenths below 306, and the lowest three branches carry 58%. With tunnelling, the conductivity within such a grain is 1.34 W/(m K) along a, 1.33 along b and 1.29 along c. Tunnelling isn't calculated again for the mean values without four-phonon scattering and with one isotope of each element, but is held at 0.67 W/(m K).", "By the fitted force constants, the lowest optical mode at Γ is 82 cm⁻¹, with 42% of its kinetic energy on Sm, 35% on Sr and 15% on O; and the lowest mode of the waves that double the cell, at q = (0, 0, 1/2), is 58 cm⁻¹, moving the atoms mostly along a, with 36% of its kinetic energy on Sm, 35% on Sr, 17% on O and 12% on Nb. A mode can be low because its atoms are heavy, so these shares needn't show which atom is held most loosely.", "At 600 K its phonons are strongly damped. Heat then also shifts their frequencies, which is left out, and can change the value by a third or more. The 4f levels of Sm, which scatter phonons and hold heat in a real crystal, are left out.", "A separate calculation of its harmonic spectrum, by frozen waves, found no imaginary mode at its own wavevectors.", "The remaining notes are on the crystal's structure and ground state.", "Learned potentials relaxed some other structures of this formula and put them higher, and DFT didn't calculate them, so one may still be lower."]}, "run_times": {"this_property": ["Drawing of randomly displaced supercells: 2 s on 4 vCPUs (AMD EPYC).", "Our DFT code, r²SCAN single point, 60 runs: from 6 s (80 atoms, 3 k-points) to 27 s (100 atoms, 2×2×2 k-mesh) on 16 vCPUs, summing to 14 min.", "Our DFT code, r²SCAN single point, 14 runs: from 20 s to 34 s (both of those: 60 atoms, 4 k-points) on 4 vCPUs (AMD EPYC), summing to 6.3 min.", "Our DFT code, r²SCAN DFPT permittivity and Born charges with their ground state (20 atoms, 36 k-points, 144-point k-mesh for the field's response in a reduced basis): 2.7 min on 16 vCPUs (AMD EPYC).", "phono3py and FourPhonon, phonon Boltzmann transport with three-phonon scattering and randomly sampled four-phonon processes, after a fit of force constants to given forces (20 atoms, 315 three-phonon q-points): 5.2 min on 16 vCPUs (AMD EPYC).", "Together these used 6.3 vCPU-hours."]}}